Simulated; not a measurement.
{"formula": "Cr5N6", "space_group": "P6_3/mcm", "property": "a calculation that gave no result", "of": {"calculation": "magnetocrystalline anisotropy", "settings": {"functional": "r2SCAN", "self-consistent": false}}, "method": {"name": "magnetocrystalline anisotropy, for the crystal as relaxed in r²SCAN", "program": "dft"}, "notes": ["The remaining notes are on the crystal's structure and ground state.", "r²SCAN can give a metal moments that are too large, or that the real one lacks, and can choose the wrong order."], "caution": "The crystal's structure or ground state is in some doubt; see the notes after the results.", "structure": {"cell": {"a": 4.691, "c": 10.062}, "sites": [["Cr", "4d", "1/3", "2/3", 0], ["Cr", "6g", 0.3268, 0, 0.25], ["N", "12k", 0.3452, 0, 0.6318]], "relaxed_in": "r²SCAN", "starting_structure": "a calculated one from the Open Quantum Materials Database"}, "ground_state": {"method": "r²SCAN", "program": "dft", "energy_above_hull_meV_per_atom": 211, "magnetic_order": "ferrimagnetic", "kind_of_order_is_decided_in_this_method": false}, "notes_on_the_results": {"notes": ["The anisotropy is not settled, since the spins' response to spin–orbit coupling comes out unstable. An unstable response may be the method's fault, or the calculated collinear order may be no minimum.", "The remaining notes are on the crystal's structure and ground state.", "The ground state's bands, in r²SCAN, touch or overlap only slightly, and that functional can close a real gap."]}, "run_times": {"this_calculation": ["r²SCAN single point with force-theorem magnetic anisotropy, stopped by an error, 3 runs (22 atoms, 256 k-points, spin-polarised): 2.1 to 4.3 min each on 16 vCPUs (AMD EPYC), summing to 8.6 min."]}}